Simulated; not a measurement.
{"formula": "LiEuP3O9", "space_group": "P-1", "property": "Mössbauer parameters", "of": {"nucleus": "151Eu"}, "method": {"name": "r²SCAN", "program": "dft", "known_error": "In our tests its isomer shifts missed 26 measured ones by 1.3 mm/s on average, of a range of 14."}, "notes": ["The parameters are for atoms at rest. Velocities are for the γ ray of 21.54 keV. The coupling is eQVzz, for the ground level's tabulated quadrupole moment Q of +903 mb (Stone, IAEA, INDC(NDS)-0833, 2021).", "The isomer shift is against EuF₃, from the density at the nucleus by a straight line that is fitted to the measured shifts of 26 sites. It spreads the shifts of Eu(II) about half as widely again as they are measured. For Eu(III) it has held only in oxides and a fluoride. Beside Cl and Br, r²SCAN left that ion partly divalent, and its shift 4 mm/s too low. We haven't compared this nucleus's calculated couplings with measured ones.", "Spin–orbit coupling is left out, which can move the gradients at and beside Eu. In our tests it moved some heavy elements' by next to nothing, and Bi's in Bi₂Se₃ by over half.", "The gradients are those of the magnetic state, whose order, uneven filling of the orbitals or slight distortion can give a site a gradient or an asymmetry that the structure's symmetry forbids.", "The remaining notes are on the crystal's structure and ground state.", "r²SCAN can make the volume of a compound of divalent Eu 5% too small.", "r²SCAN puts europium's filled 4f states too high, so the real gap may be much wider than r²SCAN's.", "r²SCAN can choose the wrong magnetic order, or give one to a crystal that really has none."], "caution": "The crystal's structure or ground state is in some doubt; see the notes after the results.", "values": {"sites": {"Eu": {"isomer_shift_mm_per_s": -15.0, "quadrupole_coupling_mm_per_s": 20.63, "Vzz_1e21_V_per_m2": 16.4, "asymmetry": 0.18, "Vzz_axis": "at 87° to its shortest bond (to O)"}}}, "structure": {"cell": {"a": 6.779, "b": 7.193, "c": 7.378, "alpha": 83.43, "beta": 80.38, "gamma": 81.52}, "sites": [["Li", "2i", 0.0337, 0.1747, 0.1738], ["Eu", "2i", 0.4846, 0.7713, 0.849], ["P", "2i", 0.0883, 0.6144, 0.2168], ["P", "2i", 0.2712, 0.8445, 0.4421], ["P", "2i", 0.3496, 0.2852, 0.7668], ["O", "2i", 0.1244, 0.7491, 0.0492], ["O", "2i", 0.1456, 0.3555, 0.6903], ["O", "2i", 0.1499, 0.4085, 0.2039], ["O", "2i", 0.1817, 0.6711, 0.3852], ["O", "2i", 0.2085, 0.8559, 0.644], ["O", "2i", 0.2435, 0.0141, 0.3089], ["O", "2i", 0.3342, 0.1145, 0.9023], ["O", "2i", 0.4327, 0.4399, 0.8357], ["O", "2i", 0.4882, 0.2311, 0.5753]], "relaxed_in": "r²SCAN", "starting_structure": "a guess, made by putting other elements into another crystal's structure, and relaxing or resizing it with learned potentials"}, "ground_state": {"method": "r²SCAN", "program": "dft", "energy_above_hull_meV_per_atom": 21, "magnetic_order": "ferromagnetic", "kind_of_order_is_decided_in_this_method": false}, "notes_on_the_results": {"notes": ["No hyperfine field is given, since in our tests at Eu and Gd its contact part was 3 to 8 times the whole measured field.", "The remaining notes are on the crystal's structure and ground state.", "Going by its formulas, the lowest mixture of competing phases holds more trivalent Eu than the crystal does. r²SCAN binds that ion too weakly, and so puts the crystal too low against that mixture.", "The magnetic order is undecided, since the lowest states are too close to rank with confidence.", "The gap depends on the order: in r²SCAN and on the same k-points, another state, with opposed spins and no net moment, has a gap that is 0.07 eV wider."]}, "run_times": {"this_property": ["r²SCAN single point with electric field gradients (28 atoms, 128 k-points, spin-polarised): 89 s on 16 vCPUs (Intel Xeon)."]}}